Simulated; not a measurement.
{"material": "amorphous Zr₀.₆Zn₀.₄O₁.₆ on 4H-SiC", "family": "amorphous insulators on GaN and silicon carbide", "design": {"channel": "4H-SiC", "host": "Zr", "guest": "Zn", "share": 0.4, "nitrogen": 0}, "what": "one cell of amorphous Zr₀.₆Zn₀.₄O₁.₆", "formula": "Zn17Zr25O67", "method": "Quenched from the melt with the learned potential PET-MAD, which also gave the vibrations, and relaxed with its cell in r²SCAN (our DFT code). The gap with vibrations is from one snapshot, so its difference from the gap at rest is noisy. A gap is at Γ. It passes over one filled level for every 20 anions, and up to as many empty ones that are spread over fewer than ten atoms. The optical permittivity is from r²SCAN in VASP.", "check_against_measurements": {"summary": "Barriers for holes were compared with 18 photoemission values from three groups, mostly of simple oxides on GaN. A change of insulator within one group's values was 0.63 eV off, against 1.03 eV for predicting no change, but among the metal oxides alone it was hardly better than predicting no change. Barriers for electrons failed the same check (1.6 eV off, no better than no change), and oxynitrides, the interface's own dipole and the other properties are unchecked.", "properties": {"barrier for holes": {"bar": "missed, with an error in a change of 0.63 eV, where 0.5 was allowed and predicting no change gives 1.03", "least_change_taken_as_resolved": "0.65 eV"}}, "failed": {"barrier for electrons": "an error in a change of 1.63 eV, against a bar of 0.50 and 1.60 for predicting no change"}}, "known_limit": "Against 12 measured cases on GaN and SiC, ten of this method's conduction edges were within about 0.8 eV, as often high as low. MgO's was about 3 eV too low, and that of an oxide of Al and Ti 1.5 eV too high. So a change in the barrier for electrons between insulators was no better than predicting none.", "caveats": ["By our own rule, a cell is partly crystallised if its cations' strongest Bragg peak is over half a perfect crystal's. Glassy ones have 0.15 to 0.4 of it, and some lie between.", "The hybrid's gaps of these glasses can miss those of real films by about 2 eV either way. Silica's is 9.9 eV against a measured 8.9 (Afanas'ev and Stesmans, 2000), and MgO's barriers on GaN are 2.3 eV for holes and 0.1 for electrons, against a measured 1.2 and 2.8 (Supardan and colleagues, 2019)."], "quench_ps": 14.7, "partly_crystallised": false, "density_g_cm3": 5.487, "optical_permittivity_zz": 4.475, "gap_ev": {"r2scan": 3.633, "hse06": 4.779, "dielectric_dependent_pbe0": 5.277, "dielectric_dependent_pbe0_with_vibrations": 4.999}, "cations": {"Zn": {"anions_around": 4.235, "median_bond_angstrom": 2.003}, "Zr": {"anions_around": 6.44, "median_bond_angstrom": 2.141}}, "largest_force_left_ev_angstrom": 0.052, "structure_from_learned_potential": {"lattice_angstrom": [[11.071, 0.0, 0.0], [0.0, 11.071, 0.0], [0.0, 0.0, 11.071]], "sites_fractional": [["Zr", 0.2825, 0.4657, 0.5782], ["O", 0.5656, 0.52, 0.9004], ["O", 0.7845, 0.2188, 0.1141], ["Zr", 0.0955, 0.6518, 0.3071], ["Zn", 0.36, 0.7406, 0.5163], ["Zr", 0.5384, 0.5535, 0.7061], ["O", 0.6147, 0.3783, 0.1145], ["Zr", 0.396, 0.735, 0.224], ["Zn", 0.5353, 0.5595, 0.4012], ["O", 0.9787, 0.3411, 0.8023], ["Zn", 0.0304, 0.4005, 0.4008], ["O", 0.0743, 0.7959, 0.4402], ["Zr", 0.0581, 0.6815, 0.5914], ["Zn", 0.4318, 0.8713, 0.7838], ["Zn", 0.4059, 0.0012, 0.5183], ["Zn", 0.0146, 0.1352, 0.2452], ["Zr", 0.9011, 0.8842, 0.4163], ["Zr", 0.1373, 0.9604, 0.8251], ["Zn", 0.8735, 0.0116, 0.6918], ["O", 0.195, 0.1322, 0.2039], ["O", 0.9739, 0.581, 0.4472], ["O", 0.7762, 0.347, 0.913], ["O", 0.7055, 0.4418, 0.6841], ["Zr", 0.7644, 0.351, 0.2389], ["O", 0.1993, 0.6115, 0.479], ["O", 0.5347, 0.9002, 0.9453], ["Zn", 0.178, 0.92, 0.3704], ["O", 0.8075, 0.1705, 0.6604], ["O", 0.6734, 0.6657, 0.0807], ["O", 0.2678, 0.0565, 0.4138], ["O", 0.1774, 0.0432, 0.6736], ["O", 0.7217, 0.1232, 0.903], ["O", 0.8491, 0.4795, 0.1368], ["O", 0.2895, 0.55, 0.8806], ["Zr", 0.7244, 0.5086, 0.9988], ["O", 0.3978, 0.6756, 0.045], ["O", 0.2754, 0.8306, 0.8642], ["O", 0.5668, 0.7454, 0.294], ["O", 0.0511, 0.7835, 0.7702], ["Zn", 0.548, 0.7256, 0.9645], ["O", 0.463, 0.4247, 0.501], ["O", 0.8254, 0.603, 0.8794], ["O", 0.5524, 0.7188, 0.7828], ["Zr", 0.5154, 0.2537, 0.4635], ["Zr", 0.9079, 0.1932, 0.955], ["O", 0.9687, 0.0542, 0.8379], ["O", 0.0171, 0.1375, 0.4808], ["Zr", 0.2178, 0.6936, 0.9802], ["O", 0.5186, 0.0654, 0.3965], ["Zn", 0.6903, 0.9495, 0.8977], ["O", 0.4039, 0.0552, 0.8068], ["O", 0.3914, 0.5683, 0.3023], ["Zn", 0.0216, 0.4663, 0.0979], ["O", 0.1046, 0.4774, 0.2527], ["O", 0.4164, 0.4179, 0.7377], ["Zr", 0.7355, 0.7014, 0.2508], ["O", 0.0882, 0.8478, 0.0173], ["O", 0.8321, 0.8513, 0.961], ["O", 0.3836, 0.6173, 0.6248], ["O", 0.624, 0.6326, 0.554], ["O", 0.0816, 0.5564, 0.9614], ["O", 0.2157, 0.3086, 0.6753], ["Zn", 0.4, 0.0065, 0.9831], ["O", 0.2066, 0.7042, 0.1718], ["O", 0.7411, 0.8828, 0.7357], ["O", 0.7965, 0.7362, 0.43], ["O", 0.3506, 0.9286, 0.1545], ["O", 0.7941, 0.0361, 0.4247], ["Zr", 0.1342, 0.4232, 0.8323], ["Zr", 0.6096, 0.2035, 0.0442], ["Zr", 0.9305, 0.8862, 0.1108], ["Zr", 0.6884, 0.267, 0.7637], ["O", 0.4597, 0.8684, 0.6058], ["O", 0.9445, 0.7216, 0.2205], ["Zn", 0.6221, 0.8001, 0.6315], ["Zr", 0.3912, 0.2211, 0.748], ["O", 0.5282, 0.2741, 0.8852], ["Zn", 0.8688, 0.4687, 0.7662], ["O", 0.879, 0.3862, 0.5137], ["Zn", 0.3037, 0.4148, 0.2828], ["O", 0.6876, 0.2682, 0.3922], ["O", 0.9556, 0.0676, 0.083], ["O", 0.2039, 0.0676, 0.9603], ["Zn", 0.6715, 0.0147, 0.3027], ["Zr", 0.1831, 0.1745, 0.5409], ["O", 0.4076, 0.2661, 0.3131], ["Zr", 0.796, 0.5533, 0.5115], ["O", 0.9258, 0.2746, 0.3045], ["O", 0.5798, 0.0788, 0.1743], ["O", 0.5623, 0.2244, 0.6479], ["O", 0.0276, 0.9559, 0.2761], ["O", 0.1987, 0.3528, 0.4446], ["O", 0.0532, 0.2993, 0.0252], ["O", 0.71, 0.5232, 0.34], ["Zr", 0.8723, 0.7636, 0.8013], ["O", 0.7809, 0.8853, 0.2338], ["O", 0.3094, 0.3956, 0.1024], ["O", 0.888, 0.6293, 0.6596], ["Zr", 0.4078, 0.4385, 0.9496], ["Zr", 0.8502, 0.2059, 0.4838], ["Zn", 0.1823, 0.9653, 0.1128], ["O", 0.4076, 0.1679, 0.0717], ["O", 0.3712, 0.1772, 0.5667], ["O", 0.2788, 0.3056, 0.8899], ["Zr", 0.2265, 0.2343, 0.0567], ["O", 0.3231, 0.8181, 0.3729], ["O", 0.9281, 0.8774, 0.5949], ["O", 0.1315, 0.5348, 0.6859], ["Zr", 0.3985, 0.0919, 0.2517]]}, "structure_after_r2scan": {"lattice_angstrom": [[11.13, 0.266, -0.057], [0.266, 10.63, -0.45], [-0.057, -0.45, 11.444]], "sites_fractional": [["Zr", 0.2785, 0.4607, 0.5806], ["O", 0.5688, 0.5162, 0.91], ["O", 0.763, 0.2034, 0.1114], ["Zr", 0.1001, 0.6322, 0.2972], ["Zn", 0.3591, 0.7125, 0.5084], ["Zr", 0.5392, 0.5407, 0.7176], ["O", 0.574, 0.3505, 0.1397], ["Zr", 0.4174, 0.7436, 0.2364], ["Zn", 0.5527, 0.5395, 0.4326], ["O", 0.992, 0.3703, 0.7788], ["Zn", 0.0338, 0.3907, 0.3748], ["O", 0.082, 0.7913, 0.4249], ["Zr", 0.0655, 0.6962, 0.5791], ["Zn", 0.3818, 0.7885, 0.7559], ["Zn", 0.3977, 0.9777, 0.5035], ["Zn", 0.0161, 0.1393, 0.2608], ["Zr", 0.9081, 0.9043, 0.41], ["Zr", 0.1539, 0.978, 0.8196], ["Zn", 0.943, 0.0454, 0.6719], ["O", 0.1863, 0.1612, 0.2074], ["O", 0.9861, 0.5705, 0.4362], ["O", 0.7925, 0.3351, 0.9178], ["O", 0.6938, 0.4271, 0.7272], ["Zr", 0.736, 0.3494, 0.2315], ["O", 0.215, 0.6027, 0.4723], ["O", 0.5463, 0.9543, 0.9719], ["Zn", 0.1889, 0.9044, 0.3451], ["O", 0.8181, 0.1789, 0.6552], ["O", 0.6867, 0.684, 0.0618], ["O", 0.2542, 0.0601, 0.4063], ["O", 0.1283, 0.0568, 0.6641], ["O", 0.7244, 0.1116, 0.8996], ["O", 0.8166, 0.4875, 0.1289], ["O", 0.2984, 0.5616, 0.8882], ["Zr", 0.7424, 0.5211, 0.9587], ["O", 0.4153, 0.6896, 0.0601], ["O", 0.2848, 0.8384, 0.8892], ["O", 0.5888, 0.7859, 0.2721], ["O", 0.0709, 0.8028, 0.7523], ["Zn", 0.5465, 0.7602, 0.9778], ["O", 0.471, 0.4251, 0.5313], ["O", 0.8425, 0.6109, 0.8549], ["O", 0.5454, 0.7218, 0.8022], ["Zr", 0.5167, 0.2346, 0.4785], ["Zr", 0.9001, 0.1773, 0.974], ["O", 0.9732, 0.0487, 0.8449], ["O", 0.0014, 0.1325, 0.4654], ["Zr", 0.2291, 0.6952, 0.0082], ["O", 0.5055, 0.0523, 0.3984], ["Zn", 0.6918, 0.9337, 0.8853], ["O", 0.3328, 0.05, 0.7924], ["O", 0.4416, 0.5757, 0.3125], ["Zn", 0.9945, 0.4812, 0.0889], ["O", 0.0952, 0.4526, 0.2296], ["O", 0.4206, 0.4121, 0.7514], ["Zr", 0.7524, 0.688, 0.2284], ["O", 0.0978, 0.8386, 0.0314], ["O", 0.8433, 0.8588, 0.9585], ["O", 0.3771, 0.6267, 0.647], ["O", 0.6349, 0.625, 0.5727], ["O", 0.0918, 0.5616, 0.9772], ["O", 0.2237, 0.3125, 0.6811], ["Zn", 0.3769, 0.0065, 0.9533], ["O", 0.2254, 0.6901, 0.1936], ["O", 0.7447, 0.8643, 0.7328], ["O", 0.8097, 0.7469, 0.4075], ["O", 0.3262, 0.9229, 0.1851], ["O", 0.7751, 0.0423, 0.423], ["Zr", 0.1386, 0.4405, 0.8249], ["Zr", 0.5894, 0.1603, 0.0472], ["Zr", 0.9348, 0.8777, 0.1114], ["Zr", 0.6894, 0.244, 0.776], ["O", 0.4468, 0.8602, 0.6138], ["O", 0.9526, 0.695, 0.1991], ["Zn", 0.607, 0.8046, 0.6534], ["Zr", 0.3845, 0.2159, 0.7464], ["O", 0.518, 0.2519, 0.8927], ["Zn", 0.8677, 0.4605, 0.7101], ["O", 0.8485, 0.406, 0.5359], ["Zn", 0.4255, 0.4088, 0.2357], ["O", 0.6715, 0.281, 0.3921], ["O", 0.9608, 0.0654, 0.0989], ["O", 0.1888, 0.0809, 0.9734], ["Zn", 0.6495, 0.9723, 0.3033], ["Zr", 0.1724, 0.1736, 0.5366], ["O", 0.4077, 0.274, 0.3365], ["Zr", 0.8065, 0.5855, 0.4937], ["O", 0.9028, 0.2844, 0.3117], ["O", 0.5647, 0.0752, 0.1926], ["O", 0.5618, 0.1995, 0.6556], ["O", 0.0304, 0.95, 0.2741], ["O", 0.168, 0.3469, 0.4697], ["O", 0.034, 0.3013, 0.0202], ["O", 0.7095, 0.5319, 0.3355], ["Zr", 0.8924, 0.7788, 0.7956], ["O", 0.797, 0.8815, 0.2278], ["O", 0.3216, 0.4162, 0.1008], ["O", 0.9012, 0.6466, 0.6439], ["Zr", 0.4153, 0.4338, 0.9498], ["Zr", 0.8338, 0.2184, 0.4797], ["Zn", 0.1735, 0.9863, 0.1112], ["O", 0.3894, 0.1602, 0.0793], ["O", 0.3631, 0.1702, 0.5682], ["O", 0.2704, 0.3093, 0.8977], ["Zr", 0.2113, 0.2651, 0.0674], ["O", 0.3445, 0.8232, 0.3919], ["O", 0.9378, 0.8838, 0.581], ["O", 0.1437, 0.5532, 0.6815], ["Zr", 0.3846, 0.0979, 0.2531]]}, "run_times": ["r²SCAN and HSE06 on the channel's crystal in our DFT code (8 atoms): 8 s on 16 vCPUs (Intel Xeon).", "melt, quench and vibrations of the glass with PET-MAD, 6 runs (109 atoms): 2,096 to 2,521 s each on 4 vCPUs (AMD EPYC).", "r²SCAN relaxation of the glass in our DFT code, 6 runs (109 atoms): 171 to 1,187 s each on 16 vCPUs (AMD EPYC, Intel Xeon).", "levels of the glass in our DFT code, once with HSE06 and twice with dielectric-dependent PBE0, 6 runs (109 atoms): 314 to 492 s each on 16 vCPUs (AMD EPYC, Intel Xeon).", "melt and quench of the insulator on the channel with PET-MAD, 10 runs (284 atoms): 962 to 2,469 s each on 16 vCPUs (AMD EPYC).", "r²SCAN relaxation of the stack in our DFT code, 10 runs (380 atoms): 223 to 596 s each on 16 vCPUs (Intel Xeon)."]}